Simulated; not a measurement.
{"formula": "TiMoSi4", "space_group": "C2/m", "property": "electric field gradients and quadrupole couplings", "method": {"name": "r²SCAN", "program": "dft", "known_error": "In our tests on 74 crystals, 83 quadrupole couplings of various elements lay typically 10% from the measured ones, and within 25% four times in five, though small ones can be far off."}, "notes": ["The gradients are for atoms at rest. Vzz is the tensor's principal value of largest size. A coupling is the size of eQVzz/h, for the isotope's tabulated quadrupole moment Q (Stone, IAEA, INDC(NDS)-0833, 2021). A site's number counts its element's sites in the structure's order."], "caution": "Some of these results are doubtful; see the notes after them.", "structure": {"cell": {"a": 8.608, "b": 3.167, "c": 6.506, "beta": 112.1}, "sites": [["Ti", "2a", 0, 0, 0], ["Mo", "2c", 0, 0, 0.5], ["Si", "4i", 0.3335, 0, 0.1726], ["Si", "4i", 0.3341, 0, 0.6639]], "relaxed_in": "r²SCAN", "starting_structure": "a calculated one from the Alexandria database"}, "values": {"sites": {"Ti": {"Vzz_1e21_V_per_m2": 2.23, "asymmetry": 0.35, "Vzz_axis": "along c", "isotope": "49Ti", "quadrupole_coupling_size_MHz": 13.3, "highest_NQR_line_MHz": 2.82}, "Mo": {"Vzz_1e21_V_per_m2": -2.63, "asymmetry": 0.82, "isotope": "95Mo", "quadrupole_coupling_size_MHz": 1.4, "highest_NQR_line_MHz": 0.382}, "Si1": {"Vzz_1e21_V_per_m2": -1.24, "asymmetry": 0.91}, "Si2": {"Vzz_1e21_V_per_m2": 0.99, "asymmetry": 0.62}}}, "ground_state": {"method": "r²SCAN", "program": "dft", "energy_above_hull_meV_per_atom": 99, "magnetic_order": "none"}, "notes_on_the_results": {"notes": ["At Mo, Si1 and Si2, a coarser mesh of k-points may change the gradient by up to a quarter, or by 0.04 × 10²¹ V/m² where it is small.", "Where the asymmetry is near 1, Vzz's sign and axis say little."]}, "run_times": {"this_property": ["r²SCAN single point with electric field gradients, 2 runs (6 atoms): 12 s (2,304 k-points) and 40 s (5,408 k-points) on 16 vCPUs (Intel Xeon)."]}}